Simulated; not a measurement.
{"series": "Knocking Si, kicked without its ligands, off a rearranged form of amorphous SiO₂ with free OH, along the normal, after a modification (added HCl)", "what_changes": "the coverage, and with it the site", "about": "These values are gathered from the members' own records, and the series may have further members that aren't given here. A pair of members is compared in the methods that have both. The methods disagree on it if two put it in opposite orders, each by more than any stated margin, and it's otherwise too close to tell if one is within that margin. Signs are counted likewise. A percentage is null where the mean size is within the margin. Agreement between methods doesn't show that they're right.", "quantities": [{"quantity": "the least kick that takes it off, in eV", "methods_and_checks": ["Molecular dynamics in r²SCAN in VASP, on few k-points, with each threshold found to within 3%. Where surfaces are compared, each has one site, chosen for its few bonds to the host, and beside a foreign atom if any is. It needn't be the easiest site. A group's atoms all get the same velocity, and the threshold for a recoil of just one of them could be quite different. A sample was searched again in other functionals. Three thresholds in r²SCAN were checked against electron-beam damage. A threshold's largest part is the energy to free an atom, which was checked by 24 elements' cohesive energies, without zero-point or spin–orbit terms. In r²SCAN those are a mean of 0.36 eV (6%) off, and the differences between elements 0.51 eV (25%), of which 94% have the right sign. The three thresholds meet the marks that were set beforehand, and those differences miss theirs, of 20%. Neither check has a surface of this sort, so it's unchecked."], "members": [{"member": "1 in the cell, or 0.7 per nm²: Si from atom 69, with 4 bonds to Cl and O", "note": "SiO leaves. It probably has to squeeze past another atom.", "r²SCAN": 21.8}, {"member": "6 in the cell, or 4.1 per nm²: Si from atom 73, with 4 bonds to Cl and O", "note": "SiCl₂ leaves.", "r²SCAN": 18.4}]}, {"quantity": "the frozen removal energy, in eV", "methods_and_checks": ["In VASP, on few k-points. The energy to take the kicked atoms far away with every atom frozen, theirs and the slab's, as single points on the r²SCAN structure. The slab and the free atoms are each neutral, and each the lowest that a few starting spins led to. The other methods start from r²SCAN's electronic states, and only rVV10 has long-range dispersion. Nothing relaxes, so it's more than a desorption energy. It can't be measured."], "members": [{"member": "1 in the cell, or 0.7 per nm²: Si from atom 69, with 4 bonds to Cl and O", "r²SCAN": 19.58, "r²SCAN+rVV10": 19.71, "PBEsol": 19.99, "RPBE": 18.23, "HSE06": 19.56}, {"member": "6 in the cell, or 4.1 per nm²: Si from atom 73, with 4 bonds to Cl and O", "r²SCAN": 18.58, "r²SCAN+rVV10": 18.7, "PBEsol": 18.75, "RPBE": 17.18, "HSE06": 18.67}], "agreement": {"margin": 0.1, "all methods": {"on_each_member's_sign": {"agree": 2, "disagree": 0}, "on_each_pair's_order": {"agree": 1, "disagree": 0}}, "r²SCAN+rVV10 against r²SCAN": {"on_each_member's_sign": {"agree": 2, "disagree": 0}, "on_each_pair's_order": {"agree": 1, "disagree": 0}, "mean_difference": 0.125, "mean_absolute_difference_as_percent_of_the_mean_size": 0.7, "mean_absolute_difference_in_changes_between_members_as_percent_of_their_mean_size": 1.0}, "PBEsol against r²SCAN": {"on_each_member's_sign": {"agree": 2, "disagree": 0}, "on_each_pair's_order": {"agree": 1, "disagree": 0}, "mean_difference": 0.29, "mean_absolute_difference_as_percent_of_the_mean_size": 1.5, "mean_absolute_difference_in_changes_between_members_as_percent_of_their_mean_size": 24.0}, "RPBE against r²SCAN": {"on_each_member's_sign": {"agree": 2, "disagree": 0}, "on_each_pair's_order": {"agree": 1, "disagree": 0}, "mean_difference": -1.37, "mean_absolute_difference_as_percent_of_the_mean_size": 7.2, "mean_absolute_difference_in_changes_between_members_as_percent_of_their_mean_size": 5.0}, "HSE06 against r²SCAN": {"on_each_member's_sign": {"agree": 2, "disagree": 0}, "on_each_pair's_order": {"agree": 1, "disagree": 0}, "mean_difference": 0.035, "mean_absolute_difference_as_percent_of_the_mean_size": 0.3, "mean_absolute_difference_in_changes_between_members_as_percent_of_their_mean_size": 11.0}}}]}